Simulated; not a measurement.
{"subject": "A step of wet etching: the Si–Si bond of Si(OH)₃–SiH₂PH₂, attacked in water by HF₂⁻, with 3 further water molecules", "context": "The cluster is a free molecule that stands for one site of phosphorus-doped silicon, with no lattice to hold it. The etchant is met in buffered and dilute HF. Clusters and etchants are crossed systematically, so this needn't be a workable etch, and one step's rate isn't a film's etch rate.", "cluster_smiles": "O[Si:1](O)(O)[SiH2:2]P", "etchant_smiles": "[F-:3].F", "numbered_atoms": "1 is the centre, 2 leaves it, and 3 or an atom like it attacks. Protons on N, O, S and halogens are free to move, so the names are of the starting forms.", "total_charge": -1, "method": {"search": "A learned potential (OrbMol-v2), with a correction for the solvent that we fitted to DFT, searched at random for the complexes, intermediates and saddles, with protons passing directly or by way of the other molecules. It kept only paths on which the named etchant breaks the named bond, though a water may bind the centre too, and which leave the cluster's other bonds whole. So an attack by another of the molecules, on another bond or on a capping group may be faster. Most of that search ran on a quicker network that we taught to copy the potential, which then refined the lowest. All structures are closed shells, so no path by way of radicals, or of the solid's own electrons and holes, was searched.", "structures_and_vibrations": "B3LYP-D4 in PySCF, in a C-PCM continuum of water with SMD's radii (but at least 2 Å for metals), then converged the lowest candidates, followed each saddle downhill to both its ends by relaxations in short steps, and gave the vibrations, by differences of its forces. Its basis is def2-SVP on H to F, and def2-TZVP on heavier atoms without the main groups' f functions, with diffuse functions on N, chalcogens and halogens. Every structure, vibration and energy here is from DFT or beyond. ", "energies": "Final energies are single points by PySCF, in the def2-TZVPD basis with density fitting, in SMD's continuum of water at 25 °C, with SMD18's radii for Br and I and at least 2 Å for each metal. Elements past Kr have def2's scalar-relativistic core potentials, and there is no other relativity, no spin–orbit coupling and no counterpoise correction. The second continuum is C-PCM, with 1.2 times the van der Waals radii (1.32 Å for H, and at least 2.4 Å for metals) and no surface tensions. The values in a vacuum are on the same structures. There most ions with two or more negative charges don't bind their last electrons, which only the basis holds in. CCSD(T) is a composite estimate of its basis limit in a vacuum, with ωB97M-V's solvation energy added: Hartree–Fock in quadruple zeta, MP2's correlation extrapolated from triple and quadruple zeta (both by PySCF), and Psi4's DLPNO-CCSD(T) less its local MP2 in triple zeta, with its normal cut-offs, but for a tight one on pairs and looser ones on triples. The bases are jun-cc-pV(n+d)Z for H, B to F and Al to Cl, cc-pwCVnZ for the d block, and aug-cc-pwCVnZ less its highest diffuse shell for the heavier p block, with core potentials from Cu on. The d block's outer cores and the heavier p block's d shells are correlated, and other cores are frozen. On 14 small reactions of ours, the local approximation was 0.014 eV (0.6% of their mean size) from canonical CCSD(T) on average, and at most 0.04 eV (3%), and bound every complex a little too weakly.", "charges_and_bond_orders": "Charges, Wiberg's bond orders (both in intrinsic atomic orbitals) and frontier levels are ωB97M-V's in SMD. Atoms are numbered by their lines in that point's own structure, and angles are in degrees.", "free_energies": "A free energy adds to each method's energy the zero-point and thermal terms of a rigid rotor and harmonic oscillator, with Grimme's free-rotor entropy for soft modes, at 1 mol/L. Each state is the lowest arrangement that was found for it, with no symmetry number or entropy of conformers, so values are for one bond. Changes of conformer and of hydrogen bonds, the moves of protons away from an intermediate's centre or within the reactants' and products' complexes, and a metal's uptake of water are all taken to be fast.", "barriers_and_rates": "The barrier is the largest rise in free energy along the path, from the separate reactants, their complex, or any intermediate that is reached before that rise's top. B3LYP-D4, with estimated thermal terms, judges which minima off the path are so reached. But where such a minimum seemed deep enough to raise the barrier, and its way in lay within about 30 kJ/mol of that top, ωB97M-V at 25 °C settles it for all methods. Every method's barrier is along the path that is lowest by ωB97M-V, which needn't be its own lowest. Rates are Eyring's, with no tunnelling or recrossing. The continuum is that of pure water at 25 °C at every temperature, which is a rough stand-in for a hot or concentrated bath, and its own entropy is counted in the energy. Bringing molecules together costs a gas's entropy here, so a barrier from the separate reactants probably grows too fast with temperature, by roughly 15 kJ/mol in 100 K, and these rates give no reliable activation energy."}, "known_errors": "These calculations missed their check against measurements, in every method. On 31 measured rates of molecules in water, ωB97M-V's barriers are 13 kJ/mol (17%) off on average, which is over a hundredfold in rate. It orders 49 of 53 clearly different pairs of molecules' rates rightly, but its differences are about as far off as the measured ones are large. Against 19 etch rates of Si, Ge and their compounds, each taken as one site's barrier, it's 27 kJ/mol (30%) off, and orders only 16 of 21 clear pairs rightly, so it doesn't predict selectivities. Its 22 activation energies are 30 kJ/mol (51%) too low on average. No molecule tested an oxidation, fluoride's attack on Si, or any bond of Si or Ge but Si–O, and nothing tested HfO₂, ZrO₂, a low-k film or any III–V compound but AlN. For Si–Si and Si–H bonds, ωB97M-V's barriers are 4 kJ/mol (5%) off on average against five etch rates of silicon, in baths with no oxidant. In our own tests, three new searches in place of the one, with an earlier and less thorough way of following them up, moved 102 barriers by 4 kJ/mol (6%) on average, 13 of them by over 10, and by at most 26. Converging and vibrating the structures again in a triple-zeta basis on every atom moved 21 smaller cases' barriers by 1.2 kJ/mol (1.4%) on average, and by at most 4. The forces leave out the grid's response. Adding it, on a finer grid, moved 34 structures' free energies by 0.3 kJ/mol on average (0.4% of a typical barrier), and by at most 3.", "separate_reactants": {"about": "The zero of every level is the cluster alone at 1 mol/L, and the etchant together with its waters at 1 mol/L, each in the continuum. The etchant's waters are arranged as in a further search, for forms with fewer hydrogen bonds, whose softer vibrations lower the free energy. ", "cluster": {"centre": "Si2", "centre's_charge": 1.57, "centre's_neighbours": [{"atoms": "Si2–Si5", "group": "SiH₂(P), which leaves", "length_ang": 2.34, "bond_order": 0.87, "charge": 0.27}, {"atoms": "Si2–O1", "group": "OH", "length_ang": 1.652, "bond_order": 0.73, "charge": -0.92, "hydrogen_bonds_accepted": 0, "angle_from_the_leaving_atom": 110}, {"atoms": "Si2–O3", "group": "OH", "length_ang": 1.649, "bond_order": 0.74, "charge": -0.91, "hydrogen_bonds_accepted": 0, "angle_from_the_leaving_atom": 111}, {"atoms": "Si2–O4", "group": "OH", "length_ang": 1.644, "bond_order": 0.75, "charge": -0.91, "hydrogen_bonds_accepted": 0, "angle_from_the_leaving_atom": 116}], "highest_filled_eV": -9.053, "lowest_empty_eV": 0.71}, "etchant_with_its_waters": {"molecules": "HF₂⁻ + 3 H₂O", "highest_filled_eV": -11.33, "imaginary_modes_counted_as_real_per_cm": ["52i"]}}, "mechanism": "associative: the centre takes a new group, and the bond breaks afterwards", "lowest_path_found": [{"point": "the reactants' complex", "molecules": "Si₂H₇PO₃ + HF₂⁻ + 3 H₂O", "free_energy_at_25_C_kJ_per_mol": {"ωB97M-V": 19.1, "PBE0-D3(BJ)": 14.2, "r²SCAN-D4": 10.7, "LC-ωPBE-D3(BJ)": 24.0, "CCSD(T)": 23.6, "ωB97M-V in C-PCM": 9.3}, "energy_without_thermal_terms_by_ωB97M-V_kJ_per_mol": -58.5, "centre": "Si2", "centre's_charge": 1.51, "centre's_neighbours": [{"atoms": "Si2–Si5", "group": "SiH₂(P), which leaves", "length_ang": 2.335, "bond_order": 0.91, "charge": 0.31}, {"atoms": "Si2–O1", "group": "OH", "length_ang": 1.644, "bond_order": 0.77, "charge": -0.95, "hydrogen_bonds_accepted": 0, "angle_from_the_leaving_atom": 107}, {"atoms": "Si2–O3", "group": "OH", "length_ang": 1.65, "bond_order": 0.75, "charge": -0.94, "hydrogen_bonds_accepted": 0, "angle_from_the_leaving_atom": 108}, {"atoms": "Si2–O4", "group": "OH", "length_ang": 1.648, "bond_order": 0.77, "charge": -0.94, "hydrogen_bonds_accepted": 0, "angle_from_the_leaving_atom": 109}]}, {"point": "saddle 1", "what": "Between the two ends of its descents, Si2–F7 forms and H19 moves from O11 to F8.", "unstable_mode_per_cm": "138i", "that_mode_mostly_changes": ["Si2–F7"], "free_energy_at_25_C_kJ_per_mol": {"ωB97M-V": 55.5, "PBE0-D3(BJ)": 58.1, "r²SCAN-D4": 47.6, "LC-ωPBE-D3(BJ)": 61.9, "CCSD(T)": 69.2, "ωB97M-V in C-PCM": 49.6}, "energy_without_thermal_terms_by_ωB97M-V_kJ_per_mol": -23.5, "centre": "Si2", "centre's_charge": 1.54, "centre's_neighbours": [{"atoms": "Si2–Si5", "group": "SiH₂(P), which leaves", "length_ang": 2.328, "bond_order": 0.88, "charge": 0.3}, {"atoms": "Si2–O1", "group": "OH", "length_ang": 1.684, "bond_order": 0.68, "charge": -0.94, "hydrogen_bonds_accepted": 0, "angle_from_the_leaving_atom": 100}, {"atoms": "Si2–O3", "group": "OH", "length_ang": 1.667, "bond_order": 0.7, "charge": -0.9, "hydrogen_bonds_accepted": 1, "angle_from_the_leaving_atom": 117}, {"atoms": "Si2–O4", "group": "OH", "length_ang": 1.664, "bond_order": 0.73, "charge": -0.92, "hydrogen_bonds_accepted": 0, "angle_from_the_leaving_atom": 120}, {"atoms": "Si2–F7", "group": "F", "length_ang": 2.271, "bond_order": 0.18, "charge": -0.7, "hydrogen_bonds_accepted": 1, "angle_from_the_leaving_atom": 75}], "other_changing_bonds": [{"atoms": "F8–H19", "length_ang": 1.107, "bond_order": 0.44}, {"atoms": "O11–H19", "length_ang": 1.249, "bond_order": 0.39}]}, {"point": "intermediate 1", "what": "an adduct", "molecules": "Si₂H₇PO₃F⁻ + HF + 3 H₂O", "free_energy_at_25_C_kJ_per_mol": {"ωB97M-V": 44.0, "PBE0-D3(BJ)": 44.6, "r²SCAN-D4": 34.0, "LC-ωPBE-D3(BJ)": 52.8, "CCSD(T)": 51.2, "ωB97M-V in C-PCM": 34.7}, "energy_without_thermal_terms_by_ωB97M-V_kJ_per_mol": -45.5, "centre": "Si2", "centre's_charge": 1.56, "centre's_neighbours": [{"atoms": "Si2–Si5", "group": "SiH₂(P), which leaves", "length_ang": 2.356, "bond_order": 0.84, "charge": 0.27}, {"atoms": "Si2–O1", "group": "OH", "length_ang": 1.764, "bond_order": 0.55, "charge": -0.9, "hydrogen_bonds_accepted": 1, "angle_from_the_leaving_atom": 96}, {"atoms": "Si2–O3", "group": "OH", "length_ang": 1.694, "bond_order": 0.68, "charge": -0.88, "hydrogen_bonds_accepted": 1, "angle_from_the_leaving_atom": 123}, {"atoms": "Si2–O4", "group": "OH", "length_ang": 1.698, "bond_order": 0.67, "charge": -0.89, "hydrogen_bonds_accepted": 1, "angle_from_the_leaving_atom": 119}, {"atoms": "Si2–F7", "group": "F", "length_ang": 1.786, "bond_order": 0.43, "charge": -0.67, "hydrogen_bonds_accepted": 0, "angle_from_the_leaving_atom": 86}]}, {"point": "saddle 2", "what": "Between the two ends of its descents, Si2–Si5 breaks.", "unstable_mode_per_cm": "122i", "that_mode_mostly_changes": ["Si2–Si5"], "free_energy_at_25_C_kJ_per_mol": {"ωB97M-V": 63.1, "PBE0-D3(BJ)": 64.7, "r²SCAN-D4": 57.6, "LC-ωPBE-D3(BJ)": 87.2, "CCSD(T)": 72.4, "ωB97M-V in C-PCM": 55.6}, "energy_without_thermal_terms_by_ωB97M-V_kJ_per_mol": -19.6, "centre": "Si2", "centre's_charge": 1.89, "centre's_neighbours": [{"atoms": "Si2–Si5", "group": "SiH₂(P), which leaves", "length_ang": 3.122, "bond_order": 0.26, "charge": -0.17}, {"atoms": "Si2–O1", "group": "OH", "length_ang": 1.657, "bond_order": 0.71, "charge": -0.87, "hydrogen_bonds_accepted": 1, "angle_from_the_leaving_atom": 80}, {"atoms": "Si2–O3", "group": "OH", "length_ang": 1.646, "bond_order": 0.75, "charge": -0.91, "hydrogen_bonds_accepted": 0, "angle_from_the_leaving_atom": 84}, {"atoms": "Si2–O4", "group": "OH", "length_ang": 1.637, "bond_order": 0.75, "charge": -0.9, "hydrogen_bonds_accepted": 1, "angle_from_the_leaving_atom": 86}, {"atoms": "Si2–F7", "group": "F", "length_ang": 1.638, "bond_order": 0.56, "charge": -0.62, "hydrogen_bonds_accepted": 0, "angle_from_the_leaving_atom": 176}]}, {"point": "intermediate 2", "what": "an intermediate with the bond broken and a new group on the centre", "molecules": "SiH₃O₃F + SiH₄P⁻ + F⁻ + H₃O⁺ + 2 H₂O", "free_energy_at_25_C_kJ_per_mol": {"ωB97M-V": 40.5, "PBE0-D3(BJ)": 33.9, "r²SCAN-D4": 24.3, "LC-ωPBE-D3(BJ)": 61.1, "CCSD(T)": 49.8, "ωB97M-V in C-PCM": 29.7}, "energy_without_thermal_terms_by_ωB97M-V_kJ_per_mol": -36.0, "centre": "Si2", "centre's_charge": 1.99, "centre's_neighbours": [{"atoms": "Si2–Si5", "group": "SiH₂(P), which leaves", "length_ang": 5.106, "bond_order": 0, "charge": -0.19}, {"atoms": "Si2–O1", "group": "OH", "length_ang": 1.613, "bond_order": 0.8, "charge": -0.95, "hydrogen_bonds_accepted": 0, "angle_from_the_leaving_atom": 131}, {"atoms": "Si2–O3", "group": "OH", "length_ang": 1.619, "bond_order": 0.79, "charge": -0.94, "hydrogen_bonds_accepted": 0, "angle_from_the_leaving_atom": 61}, {"atoms": "Si2–O4", "group": "OH", "length_ang": 1.635, "bond_order": 0.74, "charge": -0.9, "hydrogen_bonds_accepted": 1, "angle_from_the_leaving_atom": 52}, {"atoms": "Si2–F8", "group": "F", "length_ang": 1.612, "bond_order": 0.61, "charge": -0.59, "hydrogen_bonds_accepted": 0, "angle_from_the_leaving_atom": 124}]}, {"point": "saddle 3", "what": "Between the two ends of its descents, H14 moves from O4 to Si5.", "unstable_mode_per_cm": "895i", "that_mode_mostly_changes": ["O4–H14", "Si5–H14"], "free_energy_at_25_C_kJ_per_mol": {"ωB97M-V": 39.6, "PBE0-D3(BJ)": 35.1, "r²SCAN-D4": 19.4, "LC-ωPBE-D3(BJ)": 59.7, "CCSD(T)": 49.1, "ωB97M-V in C-PCM": 32.0}, "energy_without_thermal_terms_by_ωB97M-V_kJ_per_mol": -24.9, "note": "By ωB97M-V, with the thermal terms, it lies under a neighbouring minimum, and so is no barrier from that side.", "centre": "Si2", "centre's_charge": 1.96, "centre's_neighbours": [{"atoms": "Si2–Si5", "group": "SiH₂(P), which leaves", "length_ang": 4.019, "bond_order": 0, "charge": 0.01}, {"atoms": "Si2–O1", "group": "OH", "length_ang": 1.633, "bond_order": 0.76, "charge": -0.94, "hydrogen_bonds_accepted": 0, "angle_from_the_leaving_atom": 151}, {"atoms": "Si2–O3", "group": "OH", "length_ang": 1.631, "bond_order": 0.76, "charge": -0.94, "hydrogen_bonds_accepted": 0, "angle_from_the_leaving_atom": 75}, {"atoms": "Si2–O4", "group": "OH", "length_ang": 1.608, "bond_order": 0.84, "charge": -0.98, "hydrogen_bonds_accepted": 1, "angle_from_the_leaving_atom": 44}, {"atoms": "Si2–F8", "group": "F", "length_ang": 1.62, "bond_order": 0.6, "charge": -0.6, "hydrogen_bonds_accepted": 0, "angle_from_the_leaving_atom": 103}], "other_changing_bonds": [{"atoms": "O4–H14", "length_ang": 1.192, "bond_order": 0.42}, {"atoms": "Si5–H14", "length_ang": 1.878, "bond_order": 0.49}]}, {"point": "the products' complex", "molecules": "SiH₃O₃F + SiH₅P + F⁻ + 3 H₂O", "free_energy_at_25_C_kJ_per_mol": {"ωB97M-V": -101.0, "PBE0-D3(BJ)": -87.4, "r²SCAN-D4": -105.9, "LC-ωPBE-D3(BJ)": -84.6, "CCSD(T)": -94.5, "ωB97M-V in C-PCM": -109.2}, "energy_without_thermal_terms_by_ωB97M-V_kJ_per_mol": -177.5, "centre": "Si2", "centre's_charge": 1.98, "centre's_neighbours": [{"atoms": "Si2–Si5", "group": "SiH₃(P), which leaves", "length_ang": 4.413, "bond_order": 0, "charge": 0.57}, {"atoms": "Si2–O1", "group": "OH", "length_ang": 1.622, "bond_order": 0.78, "charge": -0.95, "hydrogen_bonds_accepted": 0}, {"atoms": "Si2–O3", "group": "OH", "length_ang": 1.624, "bond_order": 0.78, "charge": -0.95, "hydrogen_bonds_accepted": 0}, {"atoms": "Si2–O4", "group": "OH", "length_ang": 1.622, "bond_order": 0.78, "charge": -0.95, "hydrogen_bonds_accepted": 0}, {"atoms": "Si2–F8", "group": "F", "length_ang": 1.612, "bond_order": 0.61, "charge": -0.6, "hydrogen_bonds_accepted": 0}]}], "barrier": {"at_25_C_kJ_per_mol": {"ωB97M-V": 63.1, "PBE0-D3(BJ)": 64.7, "r²SCAN-D4": 57.6, "LC-ωPBE-D3(BJ)": 87.2, "CCSD(T)": 72.4, "ωB97M-V in C-PCM": 55.6}, "range_over_the_methods_kJ_per_mol": 31.6, "that_range_as_percent_of_ωB97M-V's_barrier": 50, "by_ωB97M-V_it_runs": "from the separate reactants to saddle 2", "its_parts_by_ωB97M-V_kJ_per_mol": {"energy_in_a_vacuum": -123.8, "the_continuum": 104.3, "zero_point_energy": 15.9, "thermal_enthalpy": -8.6, "minus_T_times_entropy": 75.4}, "the_same_rise_by_the_structures'_B3LYP-D4_kJ_per_mol": 84.5}, "rates": [{"celsius": 25, "barrier_by_ωB97M-V_kJ_per_mol": 63.1, "log10_of_the_rate_per_second_with_1_mol_per_L_of_etchant": {"ωB97M-V": 1.7, "PBE0-D3(BJ)": 1.4, "r²SCAN-D4": 2.7, "LC-ωPBE-D3(BJ)": -2.5, "CCSD(T)": 0.1, "ωB97M-V in C-PCM": 3.1}, "log10_of_the_dilute_rate_constant_from_the_separate_reactants_by_ωB97M-V_L_per_mol_s": 1.7}, {"celsius": 80, "barrier_by_ωB97M-V_kJ_per_mol": 76.3, "log10_of_the_rate_per_second_with_1_mol_per_L_of_etchant": {"ωB97M-V": 1.6, "PBE0-D3(BJ)": 1.3, "r²SCAN-D4": 2.4, "LC-ωPBE-D3(BJ)": -2.0, "CCSD(T)": 0.2, "ωB97M-V in C-PCM": 2.7}}], "net_reaction": {"about": "That bond's reaction with the neutral reagent, between separate molecules in the continuum with no explicit water, each at 1 mol/L but for water, which is pure. Against eight measured equilibria, ωB97M-V's net reactions are 28 kJ/mol (109%) too favourable for the four in which HF replaces a borate's OH, and 6 (47%) off on average for the rest. Against the NBS tables (Wagman et al., J. Phys. Chem. Ref. Data 11, Suppl. 2, 1982), ωB97M-V in SMD hydrates a lone HF 14 kJ/mol (43%) too weakly, and a water 4 kJ/mol (16%) too strongly, which by itself makes the side with HF too high.", "smiles": "F + O[Si](O)(O)[SiH2]P >> O[Si](O)(O)F + [SiH3]P", "free_energy_at_25_C_kJ_per_mol": {"ωB97M-V": -161.9, "PBE0-D3(BJ)": -139.3, "r²SCAN-D4": -157.1, "LC-ωPBE-D3(BJ)": -146.0, "CCSD(T)": -158.7, "ωB97M-V in C-PCM": -165.3}, "energy_without_thermal_terms_by_ωB97M-V_kJ_per_mol": -149.8}, "other_saddles_or_held_points": {"about": "These are the structures' own B3LYP-D4 energies, with no thermal terms, above the reactants' complex. None is on the paths above.", "list": [{"between": ["the reactants' complex", "an adduct"], "is_a_saddle": true, "energy_kJ_per_mol": 67.4, "changing_bonds_ang": ["O–H 1.43", "Si–F 2.36", "F–H 1.01"]}, {"between": ["the products' complex", "intermediate 1"], "is_a_saddle": true, "energy_kJ_per_mol": 87.4, "changing_bonds_ang": ["Si–Si 3.15", "O–H 1.51", "Si–H 2.66", "F–H 0.98"]}, {"between": ["intermediate 2", "an adduct"], "is_a_saddle": true, "energy_kJ_per_mol": 95.2, "changing_bonds_ang": ["Si–Si 3.08", "O–H 1.37", "F–H 1.03"]}]}, "starts_in_the_search": 8135, "series": ["Si(OH)₃ bound to a substituted Si, in which what changes is the group that leaves", "Si(OH)₃–SiH₂PH₂ with each etchant"], "structures_ang": {"the separate cluster": ["O -0.393 1.979 -0.287", "Si -0.224 0.755 0.810", "O 1.249 0.777 1.551", "O -1.218 1.119 2.068", "Si -0.586 -1.304 -0.241", "P 0.922 -1.603 -1.924", "H -0.029 1.864 -1.179", "H 2.030 0.522 1.036", "H -2.163 1.239 1.892", "H -0.431 -2.432 0.715", "H -1.947 -1.375 -0.836", "H 0.741 -0.302 -2.471", "H 2.048 -1.238 -1.135"], "the reactants' complex": ["O -0.840 -0.507 1.477", "Si 0.149 -1.258 0.399", "O -0.226 -0.811 -1.145", "O 1.736 -0.942 0.708", "Si -0.241 -3.549 0.619", "P -2.386 -4.132 0.125", "F 2.635 1.469 0.114", "F 1.737 2.882 1.712", "O -0.914 2.169 1.431", "O -1.261 2.788 -1.245", "O 1.040 1.461 -1.977", "H -0.882 0.492 1.471", "H 0.234 -0.026 -1.535", "H 2.107 -0.046 0.501", "H 0.643 -4.331 -0.290", "H 0.023 -4.010 2.010", "H -2.444 -3.377 -1.078", "H -2.976 -3.116 0.925", "H 2.162 2.252 0.989", "H -1.086 2.416 0.490", "H 0.005 2.468 1.597", "H -0.451 2.350 -1.597", "H -1.999 2.282 -1.617", "H 1.725 1.542 -1.263", "H 1.510 1.534 -2.821"], "saddle 1": ["O -2.853 -0.609 -0.140", "Si -1.351 -0.958 0.536", "O -1.054 0.485 1.314", "O -1.765 -2.206 1.556", "Si -0.120 -1.378 -1.395", "P -1.222 -0.531 -3.207", "F 0.697 -1.624 1.259", "F 0.922 1.221 3.098", "O 2.345 1.864 -0.530", "O -0.338 2.425 -0.547", "O 2.387 0.179 1.584", "H -3.559 -0.360 0.475", "H -0.336 0.578 1.975", "H -0.972 -2.559 1.991", "H 1.190 -0.680 -1.395", "H 0.143 -2.835 -1.559", "H -0.457 -1.197 -4.205", "H -2.275 -1.485 -3.205", "H 1.667 0.773 2.414", "H 2.806 2.690 -0.320", "H 1.386 2.109 -0.584", "H -0.663 1.779 0.123", "H -0.761 2.155 -1.377", "H 2.415 0.766 0.779", "H 1.767 -0.601 1.360"], "intermediate 1": ["O 0.588 0.778 0.822", "Si 0.230 -0.930 0.561", "O 1.605 -1.028 -0.423", "O -1.256 -0.560 -0.172", "Si 0.250 -1.522 2.841", "P -1.835 -1.995 3.656", "F -0.082 -2.660 0.244", "F -0.664 3.516 -1.714", "O 1.483 0.438 -2.806", "O -1.289 0.882 -2.550", "O 1.375 2.504 -1.003", "H -0.069 1.230 1.370", "H 1.773 -1.936 -0.716", "H -1.764 -1.354 -0.394", "H 0.776 -0.471 3.762", "H 1.054 -2.750 3.113", "H -2.228 -2.814 2.563", "H -2.447 -0.821 3.137", "H 0.249 3.099 -1.385", "H 0.506 0.546 -2.876", "H 1.589 -0.141 -2.017", "H -1.309 0.407 -1.686", "H -1.221 1.826 -2.307", "H 1.586 1.888 -1.750", "H 1.100 1.866 -0.271"], "saddle 2": ["O 1.036 -1.712 0.489", "Si -0.069 -1.891 -0.733", "O -1.140 -3.139 -0.679", "O -0.428 -0.554 -1.607", "Si -1.913 -0.674 1.471", "P -0.566 0.848 2.639", "F 0.972 -2.566 -1.804", "F 0.333 3.133 -0.914", "O 1.602 1.309 -1.802", "O -1.955 1.587 -1.096", "O 3.166 0.056 0.014", "H 0.684 -1.314 1.302", "H -1.863 -2.963 -0.054", "H -1.077 0.140 -1.312", "H -2.537 -1.314 2.700", "H -3.047 0.293 1.154", "H 0.246 1.256 1.543", "H 0.388 -0.103 3.107", "H 0.921 2.353 -1.284", "H 2.243 0.948 -1.131", "H 0.920 0.599 -1.879", "H -2.468 1.534 -0.273", "H -1.246 2.243 -0.926", "H 2.490 -0.622 0.239", "H 3.306 0.552 0.835"], "intermediate 2": ["O -2.131 2.324 -0.515", "Si -1.110 1.451 -1.408", "O -1.516 -0.100 -1.636", "O 0.410 1.637 -0.837", "Si 2.217 -2.183 -0.070", "P 2.387 -0.671 -1.824", "F -3.051 1.315 1.651", "F -1.175 2.107 -2.880", "O -1.271 -0.088 2.291", "O -1.006 -1.850 0.332", "O 0.871 1.374 1.876", "H -2.514 1.947 0.332", "H -1.351 -0.775 -0.923", "H 1.116 1.040 -1.216", "H 3.232 -3.243 -0.474", "H 3.111 -1.399 0.879", "H 1.790 -1.420 -2.871", "H 3.709 -0.720 -2.342", "H -0.435 0.471 2.194", "H -1.194 -0.809 1.597", "H -2.150 0.584 1.996", "H -0.026 -2.108 0.254", "H -1.502 -2.684 0.363", "H 0.835 2.236 2.317", "H 0.758 1.566 0.916"], "saddle 3": ["O -1.920 2.323 -0.543", "Si -0.671 1.452 -1.133", "O -1.119 -0.056 -1.566", "O 0.629 1.493 -0.188", "Si 2.586 -0.836 -0.574", "P 2.683 -1.661 -2.746", "F -3.346 0.955 1.263", "F -0.350 2.189 -2.539", "O -1.640 -0.347 2.260", "O -0.680 -2.005 0.299", "O 0.372 1.385 2.485", "H -2.495 1.881 0.127", "H -0.971 -0.794 -0.927", "H 1.443 0.632 -0.319", "H 2.135 -2.118 0.116", "H 4.057 -0.878 -0.219", "H 3.006 -0.423 -3.372", "H 1.290 -1.538 -3.011", "H -0.882 0.289 2.416", "H -1.304 -0.998 1.594", "H -2.580 0.343 1.722", "H 0.278 -2.181 0.353", "H -1.096 -2.872 0.164", "H 0.083 2.243 2.832", "H 0.491 1.522 1.507"], "the products' complex": ["O -1.113 -1.008 1.254", "Si -0.303 0.204 1.966", "O 0.888 -0.315 2.940", "O 0.162 1.379 0.949", "Si -3.176 1.461 -1.139", "P -1.262 1.061 -2.289", "F 2.404 -1.644 -0.553", "F -1.363 0.908 2.955", "O 2.494 -2.176 1.951", "O -0.121 -1.921 -1.018", "O 2.229 0.920 -0.643", "H -0.761 -1.378 0.389", "H -4.100 0.327 -1.394", "H 0.944 1.222 0.341", "H -3.841 2.724 -1.551", "H -2.870 1.524 0.308", "H -0.667 2.325 -2.038", "H -1.798 1.411 -3.558", "H 1.971 1.150 -1.548", "H 3.409 -2.062 2.249", "H 2.507 -1.986 0.964", "H -0.345 -1.179 -1.611", "H 0.868 -1.845 -0.877", "H 1.512 -1.023 2.599", "H 2.333 -0.078 -0.646"]}, "run_times": ["search by a learned potential (OrbMol-v2) plus a model of solvation (25 atoms): 658 s on 32 vCPUs (AMD EPYC).", "convergence of saddles, with the descents to their ends, by B3LYP-D4 in C-PCM water, in PySCF, 6 runs (25 atoms): 414 to 991 s each on 8 vCPUs (AMD EPYC, Intel Xeon).", "relaxation of the lowest candidates by B3LYP-D4 in C-PCM water, in PySCF, 5 runs (25 atoms): 347 to 563 s each on 8 vCPUs (AMD EPYC, Intel Xeon).", "vibrations by B3LYP-D4 in C-PCM water, in PySCF, 8 runs (13 to 25 atoms): 103 to 1,250 s each on 16 vCPUs (AMD EPYC, Intel Xeon).", "def2-TZVPD single points in PySCF, in four functionals in SMD water, and in ωB97M-V also in C-PCM and a vacuum, 16 runs (2 to 25 atoms): 11 to 1,249 s each on 4 vCPUs (AMD EPYC, Intel Xeon).", "search by a learned potential (OrbMol-v2) plus a model of solvation, 2 runs (12 to 13 atoms): 113 to 333 s each on 16 vCPUs (AMD EPYC).", "relaxation of the lowest candidates by B3LYP-D4 in C-PCM water, in PySCF, 5 runs (2 to 13 atoms): 12 to 185 s each on 4 vCPUs (AMD EPYC).", "vibrations by B3LYP-D4 in C-PCM water, in PySCF, 4 runs (2 to 12 atoms): 7 to 189 s each on 4 vCPUs (AMD EPYC).", "search by a learned potential (OrbMol-v2) plus a model of solvation, 3 runs (2 to 8 atoms): 11 to 142 s each on 4 vCPUs (AMD EPYC)."]}